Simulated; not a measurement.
{"formula": "Mg3Ni4As4", "space_group": "Immm", "property": "plasma frequency and Fermi velocity", "method": {"name": "r²SCAN", "program": "The DFT code and BoltzTraP2 26.3.1", "known_error": "In our tests on 28 metals, its plasma frequencies missed the measured ones by 13% in the median and were mostly too high, most of all in the magnets Fe and FeSn, at 1.7 and 2.6 times the measured."}, "notes": ["BoltzTraP2 interpolated the bands from 560 irreducible k-points. The sums over the Fermi surface are at 300 K, without spin–orbit coupling. The plasma frequency is Drude's, unscreened. All electrons are taken to have one mean free path λ, which isn't calculated. Correlations that make electrons heavier are left out."], "values": {"plasma_frequency_eV": 3.56, "rms_fermi_velocity_1e5_m_per_s": 4.13, "resistivity_times_mean_free_path_1e-16_ohm_m2": 16.8, "lowest_plasma_frequency_eV": 2.56, "highest_plasma_frequency_eV": 4.19, "resistivity_times_mean_free_path_along_best_axis_1e-16_ohm_m2": 12.3, "resistivity_times_mean_free_path_along_worst_axis_1e-16_ohm_m2": 28.7}, "structure": {"cell": {"a": 3.901, "b": 6.568, "c": 12.728}, "sites": [["Mg", "2a", 0, 0, 0], ["Mg", "4j", 0.5, 0, 0.3752], ["Ni", "8l", 0, 0.3023, 0.3222], ["As", "4h", 0, 0.2031, 0.5], ["As", "4i", 0, 0, 0.2218]], "relaxed_in": "r²SCAN", "starting_structure": "a calculated one from the Alexandria database"}, "ground_state": {"method": "r²SCAN", "program": "dft", "energy_above_hull_meV_per_atom": 62, "magnetic_order": "none"}, "notes_on_the_results": {"notes": ["The plasma frequency is 4.19 eV along a, 3.72 along c and 2.56 along b, with a root mean square of 3.56. On their own k-mesh, these sums have 0.42 states per eV and atom at the Fermi level.", "The resistivity times λ is 12.3 × 10⁻¹⁶ Ω m² along a, 15.9 along c and 28.7 along b, with a harmonic mean of 16.8."]}, "run_times": {"this_property": ["r²SCAN single point with band energies, 5 runs (11 atoms, 300 k-points): from 6 s (bands at 93 k-points) to 25 s (bands at 320 k-points) on 16 vCPUs (AMD EPYC), summing to 81 s.", "BoltzTraP2, band interpolation and Boltzmann transport, 3 runs (11 atoms): from 3 s (5 bands, 93 irreducible k-points) to 4 s (6 bands, 560 irreducible k-points) on 4 vCPUs (Intel Xeon), summing to 11 s.", "Together these used 22 vCPU-minutes."]}}